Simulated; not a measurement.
{"material": "CuSe₂ on BAs(001)", "family": "metallic compounds on III–V and II–VI semiconductors", "design": {"semiconductor": "BAs", "face": "(001)", "contact": "CuSe2"}, "name": "CuSe₂ on BAs(001)", "semiconductor": "BAs", "semiconductor_face": "(001)", "contact": "CuSe2", "contact_structure": "relaxed from COD 4105298", "contact_space_group": "Pnnm", "spin": "none, so any magnetic order is left out", "terminating_element": null, "segregated_element": null, "method": "Periodic cells of alternating semiconductor and contact, each with two interfaces and its own orientation of the contact, which takes the strain. The learned potential PET-MAD chose each cell's endings and arrangement. Our DFT code then relaxed all but the semiconductor's middle in r²SCAN (PAW, 480 eV). A barrier joins r²SCAN's Fermi level to the bulk's HSE06 band edges through the electrostatic potential in that middle, with spin–orbit coupling in the valence edge. It and the interface energy are means of the cell's two interfaces. The interface energy is against the bulk semiconductor and the strained contact, whose strain energy is the learned potential's, at the chemical potentials given, which are in the middle of any range that is left free, and against the pure element for any added atoms. That with no reservoir has each cell at the potentials that favour it least, of those that the two crystals allow. A relaxation has settled once its forces are under 0.12 eV/Å and the next step promises under 0.03 eV, or once they are under 0.35 eV/Å and two steps have gained under 0.03 eV.", "check_against_measurements": {"summary": "This method failed its comparison with measurements on such contacts. Against 47 published barriers of cleanly laid contacts on III–V crystals, nearly all pure metals and two on an antimony-covered face, it was 0.30 eV off (root mean square), and 0.19 eV too low on average. The difference between two contacts on one crystal was 0.22 eV off, which is worse than the 0.17 eV of predicting none, though the difference between two semiconductors under one metal did beat that. These compounds, the ordered alloys and interface energies are unchecked. So these values are this method's, and aren't known to be a real contact's.", "properties": {}}, "notes": ["arsenic's chemical potential is against its layers as r²SCAN relaxed them, which lie much further apart than in grey arsenic", "every interface is clean and at 0 K; the search lets the outer 3 to 4 Å of each crystal mix, which for a reactive metal can take up most or all of the contact, as that may be only 11 Å thick", "the search is short and can miss the lowest arrangement, and the barriers have no image lowering or band bending", "the k-mesh is shifted to leave out the zone's centre, so states at a band's very edge aren't sampled; a negative barrier means that the Fermi level lies in the band, and its size is rough", "VASP supplied the band edges' small steps from the k-mesh to the true extrema, and the spin–orbit shift"], "caution": "Some of these results are doubtful; see the notes after them.", "electron_barrier_eV": 1.42, "hole_barrier_eV": 0.34, "hse06_band_gap_eV": 1.76, "interface_energy_J_per_m2": 0.5, "interface_energy_with_no_reservoir_J_per_m2": 0.54, "values_are": "means over the cells", "cells_without_a_result": 0, "barrier_standard_error_eV": 0.14, "barrier_standard_error_is": "from these cells' scatter", "chemical_potentials_against_the_elements_eV": {"B": -0.1, "As": -0.1, "Cu": -0.2, "Se": -0.1}, "cells": [{"contact_face": "(110)", "contact_strains_percent": [0.4, -5.1], "area_angstrom2": 57.3, "formula": "As45B45Cu12Se27", "electron_barrier_eV": 1.56, "hole_barrier_eV": 0.21, "interface_energy_J_per_m2": 0.41, "rough_electron_barriers_at_the_semiconductors_upper_and_lower_faces_from_the_field_in_its_middle_eV": [1.46, 1.65], "k_mesh": [4, 4, 1], "largest_force_eV_per_angstrom": 0.082, "relaxation_settled": true, "thickest_mixed_layer_angstrom": 3.5, "contact_atoms": 39, "contact_atoms_over_3.6_angstrom_from_the_semiconductors": 24, "structure_from_the_learned_potential": {"lattice_angstrom": [[3.384, 6.769, 0.0], [-6.769, 3.384, 0.0], [-0.201, -3.094, 37.487]], "species": ["Se", "Se", "Se", "Se", "Cu", "Se", "Cu", "Cu", "Cu", "Se", "Se", "As", "Se", "As", "As", "As", "B", "B", "B", "B", "B", "As", "As", "As", "As", "As", "B", "B", "B", "B", "B", "As", "As", "As", "As", "As", "B", "B", "B", "B", "B", "As", "As", "As", "As", "As", "B", "B", "B", "B", "B", "As", "As", "As", "As", "As", "B", "B", "B", "B", "B", "As", "As", "As", "As", "As", "B", "B", "B", "B", "B", "As", "As", "As", "As", "As", "B", "B", "B", "B", "B", "As", "As", "As", "As", "As", "B", "B", "B", "B", "B", "As", "As", "As", "As", "As", "B", "B", "B", "B", "B", "Se", "Se", "Se", "Se", "Se", "Se", "Se", "Se", "As", "Se", "Cu", "Cu", "Cu", "Cu", "Se", "Se", "Se", "Se", "Se", "Se", "Se", "Se", "Cu", "Cu", "Cu", "Cu", "Se", "Se"], "cartesian_positions_angstrom": [[-2.816, 4.595, -13.757], [-1.136, 7.905, -13.42], [-4.851, 5.513, -12.982], [-3.074, 9.065, -12.862], [1.726, 4.431, -12.622], [-1.318, 1.58, -12.222], [-1.813, 3.836, -11.804], [-0.021, 7.469, -11.358], [-6.021, 4.213, -11.207], [0.013, 5.118, -11.142], [-3.71, 3.519, -10.362], [-0.051, 8.277, -9.036], [-3.391, 8.642, -9.014], [0.055, 1.958, -8.992], [-3.388, 5.424, -8.974], [0.046, 4.523, -8.833], [-1.71, 1.712, -7.842], [-1.736, 8.471, -7.804], [-1.724, 5.021, -7.796], [1.772, 5.045, -7.763], [-5.045, 5.132, -7.741], [1.674, 6.776, -6.626], [-1.684, 6.758, -6.603], [-5.063, 3.399, -6.603], [-1.736, 3.361, -6.571], [-5.037, 6.77, -6.51], [0.003, 6.779, -5.401], [-3.405, 3.383, -5.367], [-3.353, 6.761, -5.353], [-6.771, 3.387, -5.42], [-0.012, 3.388, -5.382], [-3.39, 1.691, -4.186], [-3.378, 5.072, -4.174], [-3.376, 8.472, -4.193], [-0.003, 1.688, -4.196], [-0.004, 5.086, -4.193], [1.692, 5.077, -2.992], [-1.692, 1.692, -2.992], [-1.692, 5.077, -2.992], [-1.692, 8.461, -2.992], [-5.077, 5.077, -2.992], [1.692, 6.769, -1.795], [-1.692, 3.384, -1.795], [-1.692, 6.769, -1.795], [-5.077, 3.384, -1.795], [1.692, 3.384, -1.795], [-3.384, 6.769, -0.598], [-6.769, 3.384, -0.598], [0.0, 3.384, -0.598], [0.0, 6.769, -0.598], [-3.384, 3.384, -0.598], [-3.384, 8.461, 0.598], [0.0, 1.692, 0.598], [0.0, 5.077, 0.598], [-3.384, 1.692, 0.598], [-3.384, 5.077, 0.598], [-1.692, 5.077, 1.795], [-1.692, 8.461, 1.795], [-5.077, 5.077, 1.795], [1.692, 5.077, 1.795], [-1.692, 1.692, 1.795], [-1.692, 6.769, 2.992], [-5.077, 3.384, 2.992], [-5.077, 6.769, 2.992], [1.692, 6.769, 2.992], [-1.692, 3.384, 2.992], [-0.001, 3.382, 4.188], [-0.0, 6.767, 4.188], [-3.385, 3.383, 4.188], [-3.385, 6.766, 4.188], [-3.385, 10.151, 4.188], [-0.001, 5.075, 5.385], [-3.386, 1.691, 5.385], [-3.385, 5.075, 5.386], [-3.385, 8.459, 5.385], [-0.0, 1.691, 5.385], [1.691, 5.074, 6.581], [-1.693, 5.074, 6.582], [-1.694, 8.458, 6.582], [-1.694, 1.688, 6.581], [-5.078, 5.074, 6.582], [1.692, 3.382, 7.779], [1.691, 6.766, 7.78], [-1.694, 3.381, 7.779], [-5.077, 3.381, 7.78], [-1.694, 6.767, 7.78], [-0.002, 6.766, 8.978], [-0.002, 3.379, 8.978], [-3.386, 6.766, 8.98], [-3.386, 10.148, 8.978], [-3.386, 3.38, 8.98], [-0.002, 5.074, 10.16], [-3.388, 5.073, 10.166], [-0.004, 8.458, 10.168], [-0.004, 1.685, 10.164], [-3.386, 8.457, 10.168], [-1.692, 5.07, 11.373], [-1.695, 1.682, 11.378], [1.686, 5.071, 11.375], [-5.083, 5.069, 11.376], [-1.695, 8.456, 11.386], [-1.682, 3.379, 12.598], [1.692, 6.76, 12.603], [-5.079, 3.381, 12.61], [-5.097, 6.761, 12.596], [-1.69, 6.755, 12.604], [-2.306, 1.603, 16.165], [-0.169, 2.441, 16.433], [0.02, 4.914, 16.757], [-2.884, 5.173, 16.078], [-3.464, 7.413, 16.016], [2.248, 4.699, 18.071], [-1.696, 5.188, 18.342], [-0.073, 8.585, 18.226], [0.69, 1.638, 18.477], [-2.147, 7.518, 18.905], [-3.88, 4.202, 18.073], [1.234, 3.455, 19.862], [2.838, 6.713, 19.508], [-0.767, 4.527, 20.483], [0.983, 7.92, 20.246], [-2.227, 7.457, 21.347], [-3.966, 4.036, 21.391], [-0.144, 6.392, 22.088], [-1.887, 3.036, 22.166], [-4.383, 6.32, 22.114], [-2.688, 9.768, 22.09], [1.922, 5.273, 22.833], [0.242, 1.888, 22.836]]}, "structure_relaxed_in_r2scan": {"lattice_angstrom": [[3.384, 6.769, 0.0], [-6.769, 3.384, 0.0], [-0.166, -3.143, 37.522]], "species": ["Se", "Se", "Se", "Se", "Cu", "Se", "Cu", "Cu", "Cu", "Se", "Se", "As", "Se", "As", "As", "As", "B", "B", "B", "B", "B", "As", "As", "As", "As", "As", "B", "B", "B", "B", "B", "As", "As", "As", "As", "As", "B", "B", "B", "B", "B", "As", "As", "As", "As", "As", "B", "B", "B", "B", "B", "As", "As", "As", "As", "As", "B", "B", "B", "B", "B", "As", "As", "As", "As", "As", "B", "B", "B", "B", "B", "As", "As", "As", "As", "As", "B", "B", "B", "B", "B", "As", "As", "As", "As", "As", "B", "B", "B", "B", "B", "As", "As", "As", "As", "As", "B", "B", "B", "B", "B", "Se", "Se", "Se", "Se", "Se", "Se", "Se", "Se", "As", "Se", "Cu", "Cu", "Cu", "Cu", "Se", "Se", "Se", "Se", "Se", "Se", "Se", "Se", "Cu", "Cu", "Cu", "Cu", "Se", "Se"], "cartesian_positions_angstrom": [[-2.86, 4.618, -13.793], [-1.146, 7.907, -13.436], [-4.865, 5.527, -12.914], [-3.059, 9.081, -12.809], [1.719, 4.462, -12.639], [-1.328, 1.55, -12.248], [-1.853, 3.807, -11.854], [-0.004, 7.416, -11.359], [-6.022, 4.216, -11.133], [-0.029, 5.083, -11.166], [-3.699, 3.512, -10.346], [-0.036, 8.262, -9.042], [-3.385, 8.575, -9.007], [0.059, 1.948, -8.982], [-3.385, 5.431, -8.97], [0.036, 4.545, -8.838], [-1.695, 1.708, -7.841], [-1.72, 8.457, -7.796], [-1.717, 5.034, -7.791], [1.764, 5.041, -7.764], [-5.045, 5.142, -7.74], [1.685, 6.773, -6.625], [-1.674, 6.756, -6.592], [-5.062, 3.4, -6.607], [-1.737, 3.358, -6.567], [-5.045, 6.77, -6.503], [0.009, 6.777, -5.394], [-3.405, 3.382, -5.369], [-3.351, 6.762, -5.353], [-6.766, 3.385, -5.418], [-0.013, 3.387, -5.377], [-3.388, 1.69, -4.185], [-3.38, 5.071, -4.174], [-3.376, 8.47, -4.191], [-0.003, 1.687, -4.195], [-0.003, 5.082, -4.19], [1.692, 5.077, -2.992], [-1.692, 1.692, -2.992], [-1.692, 5.077, -2.992], [-1.692, 8.461, -2.992], [-5.077, 5.077, -2.992], [1.692, 6.769, -1.795], [-1.692, 3.384, -1.795], [-1.692, 6.769, -1.795], [-5.077, 3.384, -1.795], [1.692, 3.384, -1.795], [-3.384, 6.769, -0.598], [-6.769, 3.384, -0.598], [0.0, 3.384, -0.598], [0.0, 6.769, -0.598], [-3.384, 3.384, -0.598], [-3.384, 8.461, 0.598], [0.0, 1.692, 0.598], [0.0, 5.077, 0.598], [-3.384, 1.692, 0.598], [-3.384, 5.077, 0.598], [-1.692, 5.077, 1.795], [-1.692, 8.461, 1.795], [-5.077, 5.077, 1.795], [1.692, 5.077, 1.795], [-1.692, 1.692, 1.795], [-1.692, 6.769, 2.992], [-5.077, 3.384, 2.992], [-5.077, 6.769, 2.992], [1.692, 6.769, 2.992], [-1.692, 3.384, 2.992], [-0.0, 3.383, 4.187], [-0.0, 6.768, 4.187], [-3.384, 3.383, 4.187], [-3.385, 6.768, 4.187], [-3.384, 10.152, 4.187], [-0.001, 5.075, 5.382], [-3.386, 1.69, 5.382], [-3.385, 5.075, 5.382], [-3.385, 8.459, 5.382], [-0.0, 1.69, 5.382], [1.692, 5.074, 6.576], [-1.693, 5.074, 6.577], [-1.693, 8.458, 6.577], [-1.693, 1.689, 6.577], [-5.077, 5.074, 6.577], [1.692, 3.381, 7.768], [1.691, 6.765, 7.768], [-1.693, 3.381, 7.768], [-5.078, 3.381, 7.769], [-1.693, 6.766, 7.769], [-0.001, 6.764, 8.97], [-0.0, 3.379, 8.968], [-3.385, 6.764, 8.97], [-3.386, 10.148, 8.97], [-3.385, 3.38, 8.97], [0.001, 5.07, 10.156], [-3.385, 5.072, 10.159], [0.0, 8.456, 10.16], [-0.001, 1.686, 10.158], [-3.384, 8.455, 10.161], [-1.69, 5.069, 11.377], [-1.692, 1.685, 11.382], [1.692, 5.07, 11.38], [-5.079, 5.072, 11.379], [-1.691, 8.455, 11.383], [-1.699, 3.38, 12.595], [1.7, 6.761, 12.598], [-5.077, 3.379, 12.598], [-5.088, 6.76, 12.592], [-1.678, 6.759, 12.593], [-2.357, 1.589, 16.222], [-0.208, 2.438, 16.352], [0.032, 4.964, 16.692], [-2.869, 5.191, 16.099], [-3.38, 7.47, 16.047], [2.231, 4.732, 18.04], [-1.669, 5.21, 18.308], [-0.101, 8.674, 18.293], [0.64, 1.649, 18.404], [-2.158, 7.568, 18.927], [-3.874, 4.277, 18.119], [1.212, 3.468, 19.789], [2.884, 6.729, 19.542], [-0.766, 4.532, 20.486], [1.009, 7.929, 20.283], [-2.246, 7.406, 21.371], [-4.01, 4.007, 21.452], [-0.144, 6.377, 22.098], [-1.874, 3.005, 22.157], [-4.431, 6.329, 22.014], [-2.679, 9.705, 22.166], [1.924, 5.24, 22.825], [0.277, 1.862, 22.834]]}}, {"contact_face": "(011)", "contact_strains_percent": [1.0, -6.6], "area_angstrom2": 68.7, "formula": "As54B54Cu18Se34", "electron_barrier_eV": 1.28, "hole_barrier_eV": 0.48, "interface_energy_J_per_m2": 0.6, "rough_electron_barriers_at_the_semiconductors_upper_and_lower_faces_from_the_field_in_its_middle_eV": [1.12, 1.44], "k_mesh": [4, 4, 1], "largest_force_eV_per_angstrom": 0.089, "relaxation_settled": true, "thickest_mixed_layer_angstrom": 0.0, "contact_atoms": 52, "contact_atoms_over_3.6_angstrom_from_the_semiconductors": 39, "structure_from_the_learned_potential": {"lattice_angstrom": [[6.769, 0.0, 0.0], [0.0, 10.154, 0.0], [-2.542, -2.443, 37.031]], "species": ["Cu", "Cu", "Cu", "Cu", "Se", "Se", "Se", "Se", "Se", "Se", "Cu", "B", "B", "B", "B", "B", "B", "As", "As", "As", "As", "As", "As", "B", "B", "B", "B", "B", "B", "As", "As", "As", "As", "As", "As", "B", "B", "B", "B", "B", "B", "As", "As", "As", "As", "As", "As", "B", "B", "B", "B", "B", "B", "As", "As", "As", "As", "As", "As", "B", "B", "B", "B", "B", "B", "As", "As", "As", "As", "As", "As", "B", "B", "B", "B", "B", "B", "As", "As", "As", "As", "As", "As", "B", "B", "B", "B", "B", "B", "As", "As", "As", "As", "As", "As", "B", "B", "B", "B", "B", "B", "As", "As", "As", "As", "As", "As", "B", "B", "B", "B", "B", "B", "As", "As", "As", "As", "As", "As", "Se", "Se", "Se", "Se", "Cu", "Cu", "Cu", "Cu", "Cu", "Se", "Se", "Se", "Se", "Se", "Se", "Se", "Se", "Cu", "Cu", "Cu", "Cu", "Se", "Se", "Se", "Se", "Se", "Se", "Se", "Se", "Cu", "Cu", "Cu", "Cu", "Se", "Se", "Se", "Se", "Se", "Se", "Se", "Se"], "cartesian_positions_angstrom": [[5.122, 6.924, -13.744], [1.739, 9.638, -13.669], [5.059, 1.833, -13.164], [1.64, 4.889, -13.025], [3.22, 3.231, -12.056], [0.216, 3.146, -12.034], [1.675, 6.796, -11.435], [5.063, 10.128, -11.434], [1.7, 0.16, -11.371], [5.084, 6.63, -11.371], [5.113, 4.257, -11.23], [6.747, 10.157, -10.204], [3.401, 0.014, -10.191], [3.337, 6.781, -10.186], [0.04, 6.777, -10.171], [3.501, 3.392, -10.126], [6.676, 3.369, -10.115], [0.021, 5.076, -8.977], [3.415, 1.699, -8.98], [3.382, 8.475, -8.99], [6.767, 8.474, -8.987], [6.742, 1.683, -8.974], [3.369, 5.085, -8.979], [1.695, 1.71, -7.796], [1.691, 8.472, -7.796], [5.074, 8.461, -7.792], [5.078, 5.077, -7.776], [1.695, 5.072, -7.754], [5.076, 1.685, -7.748], [1.694, 0.008, -6.593], [1.693, 6.78, -6.586], [5.078, 6.773, -6.586], [5.078, 3.386, -6.575], [1.693, 3.384, -6.576], [5.075, 10.146, -6.574], [3.381, -0.002, -5.385], [3.385, 3.385, -5.379], [3.386, 6.773, -5.386], [0.003, -0.001, -5.387], [0.0, 3.386, -5.379], [-0.001, 6.774, -5.386], [3.385, 1.691, -4.188], [3.385, 5.08, -4.189], [3.383, 8.462, -4.188], [0.0, 1.692, -4.189], [0.001, 5.081, -4.189], [0.003, 8.464, -4.188], [5.077, 8.461, -2.992], [5.077, 1.692, -2.992], [5.077, 5.077, -2.992], [1.692, 8.461, -2.992], [1.692, 1.692, -2.992], [1.692, 5.077, -2.992], [5.077, 0.0, -1.795], [5.077, 3.384, -1.795], [5.077, 6.769, -1.795], [1.692, 0.0, -1.795], [1.692, 3.384, -1.795], [1.692, 6.769, -1.795], [0.0, 6.769, -0.598], [0.0, 0.0, -0.598], [0.0, 3.384, -0.598], [3.384, 6.769, -0.598], [3.384, 0.0, -0.598], [3.384, 3.384, -0.598], [0.0, 8.461, 0.598], [0.0, 1.692, 0.598], [0.0, 5.077, 0.598], [3.384, 8.461, 0.598], [3.384, 1.692, 0.598], [3.384, 5.077, 0.598], [1.692, 5.077, 1.795], [1.692, 8.461, 1.795], [1.692, 1.692, 1.795], [5.077, 5.077, 1.795], [5.077, 8.461, 1.795], [5.077, 1.692, 1.795], [1.692, 6.769, 2.992], [1.692, 0.0, 2.992], [1.692, 3.384, 2.992], [5.077, 6.769, 2.992], [5.077, 0.0, 2.992], [5.077, 3.384, 2.992], [3.376, 3.383, 4.185], [3.375, 6.767, 4.187], [3.386, -0.005, 4.187], [0.008, 3.381, 4.187], [0.008, 6.77, 4.188], [-0.003, -0.001, 4.188], [3.377, 5.075, 5.382], [3.369, 8.456, 5.387], [3.379, 1.692, 5.376], [0.021, 5.075, 5.375], [-0.004, 8.465, 5.388], [0.006, 1.69, 5.387], [5.093, 5.068, 6.531], [5.068, 1.729, 6.561], [5.063, 8.43, 6.571], [1.702, 1.665, 6.589], [1.68, 8.488, 6.599], [1.694, 5.065, 6.611], [5.05, 0.011, 7.69], [5.073, 6.696, 7.769], [5.098, 3.447, 7.774], [1.689, 6.812, 7.783], [1.718, 3.323, 7.788], [1.675, 0.008, 7.864], [3.37, 6.706, 8.969], [6.661, 0.052, 8.952], [0.026, 3.341, 8.983], [3.412, 3.434, 8.991], [6.766, 6.75, 9.013], [3.429, 0.017, 9.021], [3.809, 8.411, 10.058], [6.33, 8.495, 10.048], [0.455, 5.034, 10.106], [3.841, 1.743, 10.102], [6.41, 1.684, 10.22], [3.051, 5.088, 10.256], [6.19, 4.611, 12.2], [2.804, 2.068, 12.205], [3.318, 8.108, 12.322], [0.195, 8.804, 12.256], [4.085, 5.8, 12.358], [0.598, 1.047, 12.299], [5.232, 7.914, 13.653], [1.059, 4.808, 13.942], [4.391, 1.874, 13.982], [6.581, 1.203, 14.518], [3.206, 5.51, 14.586], [6.489, 6.452, 15.095], [2.981, 0.368, 15.229], [4.294, 3.671, 15.599], [4.422, 8.78, 15.805], [0.898, 3.033, 15.576], [1.057, 8.187, 15.888], [2.892, 7.172, 17.056], [2.811, 2.083, 16.992], [6.195, 4.581, 16.916], [6.252, 9.589, 17.207], [4.708, 6.131, 18.261], [4.735, 1.118, 18.275], [1.367, 5.502, 18.194], [1.309, 0.477, 18.39], [2.496, 3.606, 19.024], [2.542, 8.763, 19.078], [5.934, 2.983, 19.005], [5.869, 7.979, 19.127], [1.011, 7.057, 20.298], [0.965, 2.015, 20.425], [4.39, 4.564, 20.302], [4.346, 9.658, 20.408], [2.868, 6.168, 21.625], [2.845, 1.08, 21.756], [6.242, 5.493, 21.672], [6.229, 0.376, 21.626], [0.613, 3.555, 22.411], [0.752, 8.684, 22.268], [4.146, 2.971, 22.307], [4.015, 8.086, 22.397]]}, "structure_relaxed_in_r2scan": {"lattice_angstrom": [[6.769, 0.0, 0.0], [0.0, 10.154, 0.0], [-2.501, -2.45, 37.01]], "species": ["Cu", "Cu", "Cu", "Cu", "Se", "Se", "Se", "Se", "Se", "Se", "Cu", "B", "B", "B", "B", "B", "B", "As", "As", "As", "As", "As", "As", "B", "B", "B", "B", "B", "B", "As", "As", "As", "As", "As", "As", "B", "B", "B", "B", "B", "B", "As", "As", "As", "As", "As", "As", "B", "B", "B", "B", "B", "B", "As", "As", "As", "As", "As", "As", "B", "B", "B", "B", "B", "B", "As", "As", "As", "As", "As", "As", "B", "B", "B", "B", "B", "B", "As", "As", "As", "As", "As", "As", "B", "B", "B", "B", "B", "B", "As", "As", "As", "As", "As", "As", "B", "B", "B", "B", "B", "B", "As", "As", "As", "As", "As", "As", "B", "B", "B", "B", "B", "B", "As", "As", "As", "As", "As", "As", "Se", "Se", "Se", "Se", "Cu", "Cu", "Cu", "Cu", "Cu", "Se", "Se", "Se", "Se", "Se", "Se", "Se", "Se", "Cu", "Cu", "Cu", "Cu", "Se", "Se", "Se", "Se", "Se", "Se", "Se", "Se", "Cu", "Cu", "Cu", "Cu", "Se", "Se", "Se", "Se", "Se", "Se", "Se", "Se"], "cartesian_positions_angstrom": [[5.119, 6.938, -13.74], [1.736, 9.672, -13.698], [5.038, 1.853, -13.14], [1.628, 4.88, -13.03], [3.173, 3.219, -12.074], [0.271, 3.154, -12.037], [1.68, 6.786, -11.434], [5.061, 10.134, -11.458], [1.7, 0.12, -11.386], [5.089, 6.579, -11.381], [5.108, 4.156, -11.254], [6.746, 10.168, -10.204], [3.402, 0.019, -10.191], [3.347, 6.762, -10.181], [0.038, 6.762, -10.167], [3.538, 3.396, -10.134], [6.645, 3.387, -10.118], [0.023, 5.076, -8.966], [3.412, 1.708, -8.99], [3.39, 8.469, -9.003], [6.762, 8.471, -9.0], [6.743, 1.697, -8.982], [3.367, 5.077, -8.976], [1.694, 1.708, -7.803], [1.692, 8.47, -7.801], [5.076, 8.457, -7.789], [5.077, 5.086, -7.775], [1.696, 5.082, -7.753], [5.076, 1.681, -7.759], [1.695, 0.009, -6.6], [1.693, 6.783, -6.582], [5.077, 6.773, -6.58], [5.077, 3.386, -6.581], [1.694, 3.383, -6.582], [5.076, 10.146, -6.58], [3.382, -0.001, -5.388], [3.386, 3.385, -5.384], [3.384, 6.776, -5.383], [0.004, -0.001, -5.39], [0.0, 3.386, -5.384], [0.001, 6.776, -5.383], [3.385, 1.692, -4.19], [3.383, 5.079, -4.19], [3.383, 8.464, -4.188], [-0.0, 1.692, -4.191], [0.001, 5.079, -4.19], [0.002, 8.464, -4.189], [5.077, 8.461, -2.992], [5.077, 1.692, -2.992], [5.077, 5.077, -2.992], [1.692, 8.461, -2.992], [1.692, 1.692, -2.992], [1.692, 5.077, -2.992], [5.077, 0.0, -1.795], [5.077, 3.384, -1.795], [5.077, 6.769, -1.795], [1.692, 0.0, -1.795], [1.692, 3.384, -1.795], [1.692, 6.769, -1.795], [0.0, 6.769, -0.598], [0.0, 0.0, -0.598], [0.0, 3.384, -0.598], [3.384, 6.769, -0.598], [3.384, 0.0, -0.598], [3.384, 3.384, -0.598], [0.0, 8.461, 0.598], [0.0, 1.692, 0.598], [0.0, 5.077, 0.598], [3.384, 8.461, 0.598], [3.384, 1.692, 0.598], [3.384, 5.077, 0.598], [1.692, 5.077, 1.795], [1.692, 8.461, 1.795], [1.692, 1.692, 1.795], [5.077, 5.077, 1.795], [5.077, 8.461, 1.795], [5.077, 1.692, 1.795], [1.692, 6.769, 2.992], [1.692, 0.0, 2.992], [1.692, 3.384, 2.992], [5.077, 6.769, 2.992], [5.077, 0.0, 2.992], [5.077, 3.384, 2.992], [3.376, 3.384, 4.186], [3.374, 6.766, 4.189], [3.389, -0.004, 4.189], [0.008, 3.382, 4.188], [0.009, 6.77, 4.19], [-0.006, 0.001, 4.191], [3.374, 5.074, 5.385], [3.369, 8.456, 5.388], [3.379, 1.692, 5.377], [0.019, 5.074, 5.378], [-0.007, 8.463, 5.392], [0.001, 1.691, 5.389], [5.09, 5.07, 6.535], [5.065, 1.725, 6.57], [5.059, 8.43, 6.579], [1.7, 1.665, 6.585], [1.678, 8.49, 6.603], [1.692, 5.068, 6.615], [5.049, 0.006, 7.703], [5.069, 6.694, 7.774], [5.096, 3.444, 7.772], [1.686, 6.809, 7.784], [1.713, 3.323, 7.785], [1.671, 0.014, 7.856], [3.362, 6.701, 8.979], [6.664, 0.053, 8.962], [0.02, 3.336, 8.983], [3.407, 3.436, 8.99], [6.767, 6.744, 9.011], [3.422, 0.019, 9.018], [3.783, 8.414, 10.075], [6.36, 8.486, 10.067], [0.447, 5.032, 10.112], [3.838, 1.74, 10.11], [6.417, 1.683, 10.238], [3.054, 5.084, 10.265], [6.19, 4.645, 12.212], [2.825, 2.042, 12.226], [3.354, 8.148, 12.336], [0.256, 8.752, 12.259], [4.068, 5.814, 12.395], [0.639, 0.998, 12.311], [5.275, 7.907, 13.663], [1.064, 4.797, 13.928], [4.394, 1.896, 13.995], [6.577, 1.195, 14.539], [3.191, 5.505, 14.632], [6.476, 6.419, 15.167], [2.953, 0.369, 15.298], [4.249, 3.66, 15.659], [4.418, 8.799, 15.813], [0.877, 3.024, 15.585], [1.024, 8.193, 15.908], [2.914, 7.168, 17.025], [2.769, 2.115, 17.035], [6.18, 4.558, 16.929], [6.254, 9.59, 17.225], [4.71, 6.135, 18.294], [4.731, 1.131, 18.299], [1.374, 5.503, 18.191], [1.3, 0.518, 18.428], [2.49, 3.64, 19.06], [2.548, 8.807, 19.04], [5.934, 2.988, 18.968], [5.847, 7.977, 19.148], [1.02, 7.023, 20.258], [0.955, 2.002, 20.448], [4.394, 4.598, 20.299], [4.332, 9.685, 20.404], [2.887, 6.193, 21.617], [2.864, 1.089, 21.816], [6.267, 5.476, 21.67], [6.237, 0.369, 21.613], [0.644, 3.542, 22.392], [0.804, 8.693, 22.179], [4.202, 2.98, 22.249], [4.023, 8.108, 22.373]]}}], "notes_on_the_results": {"notes": ["at hole barriers under 0.23 eV the Fermi level is inside r²SCAN's own valence band, whose holes may hold the barrier up", "in 1 of its 2 cells the two crystals have mixed, so the interface isn't abrupt: the barrier there is that of the mixed layer found, and not of the contact's own crystal and face, and the interface energy includes the heat of that reaction, as far as this thin cell and short search let it go"]}, "run_times": ["structure search with the learned potential PET-MAD, 2 runs (129 to 160 atoms): 903 to 1,016 s each on 16 vCPUs (AMD EPYC).", "r²SCAN relaxation in our DFT code, 2 runs (129 to 160 atoms): 125 to 210 s each on 16 vCPUs (AMD EPYC, Intel Xeon).", "r²SCAN single point in our DFT code (129 atoms): 582 s on 16 vCPUs (AMD EPYC).", "r²SCAN single point in our DFT code (160 atoms): 392 s on 16 vCPUs (Intel Xeon)."]}